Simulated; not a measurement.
{"material": "amorphous SiO₂/largely crystalline HfO₂ with an oxide layer of 75% Ge and 25% Ce", "family": "dipole layers between amorphous silica and largely crystalline hafnia", "design": {"dopant": "Ge", "codopant": "Ce", "share": 25}, "added_cations_1e14_per_cm2": {"Ce": 1.81, "Ge": 5.44}, "method": "Learned potentials made this structure. NEP89 quenched the two films, and PET-MAD relaxed them, and then, with every mass set to 25 u, melted the middle of the stack at 5000 K, held it at 3200 K for 4.5 ps, cooled it to 1400 K in 9 ps and then to 100 K, and relaxed it. r²SCAN at 500 eV (PAW, Γ point, dipole correction) then relaxed it for up to 12 steps, towards 0.12 eV/Å. Atoms tagged 0 stayed where the potentials put them, and those tagged 2 moved as one body. The undoped stacks' and crystalline oxides' values were calculated beforehand in the DFT code, with the same PAW files. A threshold shift is the vacuum step of a blank, which is the same stack with a layer of HfO₂, less this stack's.", "check_against_measurements": "This method missed its check: for six elements, differences between mean shifts were 0.32 V off, where 0.25 was allowed and predicting no change gives 0.44. That supports a large change's direction, and not its size. The other quantities are unchecked. No measured shift was compared for Ce. No measured shift was compared for Ge.", "limits": "There is no silicon channel, gate metal or fixed charge, and the layer was put at the interface by hand. The potentials have no explicit long-range electrostatics. PET-MAD's energies favour large dipoles more than r²SCAN's do, so it probably exaggerates differences between layers. The slab's free faces can set its gap. The melt's height is fixed by an assumed volume for each oxide, which the added thickness mostly repeats.", "note": "This is one small glass. Its step scatters from glass to glass by 0.6 to 1.2 V, depending on the layer, so only the mean of many is a prediction. A state's shares are as the DFT code divides it among the atoms, and another division would give other shares.", "zero_of_the_shifts": "The blank only adds HfO₂ to HfO₂, which should shift nothing, yet its vacuum step lies 0.26 ± 0.05 V from that of the stack with no layer, for an unknown cause. So the zero of these shifts is unsure by about that much, and those from the blank were mostly more negative than the measured ones.", "threshold_shift_of_all_cells_V": {"mean": -0.281, "standard_error": 0.07, "cells": 121, "mean_from_the_stack_with_no_layer": -0.006}, "r2SCAN": {"vacuum_step_hafnia_less_silica_eV": -1.34, "slab_gap_eV": 1.585, "highest_filled_state_shares": {"O": 0.94, "Si": 0.0, "Hf": 0.05, "Ce": 0.0, "Ge": 0.0}, "lowest_empty_state_shares": {"O": 0.04, "Si": 0.0, "Hf": 0.0, "Ce": 0.95, "Ge": 0.0}, "threshold_shift_V": -0.337, "largest_force_left_eV_per_angstrom": 0.741, "dopants": {"Ce": {"effective_coordination_number": 4.72, "oxygen_bond_angstrom": 2.198, "share_of_its_oxygens_on_Si": 0.3, "share_of_its_oxygens_on_Hf": 0.4}, "Ge": {"effective_coordination_number": 4.04, "oxygen_bond_angstrom": 1.768, "share_of_its_oxygens_on_Si": 0.29, "share_of_its_oxygens_on_Hf": 0.58}}, "Si_O_Si_bridges": 40, "oxygens_on_one_Si": 16, "O_O_bonds": 0}, "structure_from_the_learned_potentials": {"cell_angstrom": [10.5, 10.5, 29.0], "elements": "O O O O Si O O Si Si Si O O Si O O O O Si Si O O O O O Si Si O Si O O O O O Si Si Si O Si Si Si Si O O O O O O Si O O O O O O O O O O Si Si Si O O Si O O Si O O O Si O O O Hf O O Hf O O O Hf O O Hf O Hf Hf O O O O Hf Hf Hf O O O Hf Hf O O O O O O O Hf Hf Hf Hf O O Hf Hf O O O O Hf O O Hf Hf O Hf O Hf O O O Hf O O O O O O Hf O O O O O O Ce O O O O Ge Ge O O O Ge Ge O O O O O Ce Ge O O Ge O", "tags": "010010111110011101101110100110101000000001110010011010100001000001101110212112121222212221121112211222222211111112221111121121121212121222221211111111111111111111111111", "positions_angstrom": [[6.782, 2.084, 7.41], [2.238, 10.427, 16.285], [2.41, 1.189, 8.207], [6.141, 0.869, 5.17], [2.911, 0.597, 14.921], [6.708, 7.78, 6.438], [4.942, 7.839, 11.953], [9.056, 2.406, 11.106], [10.247, 5.03, 9.752], [5.615, 6.764, 10.965], [1.064, 5.298, 10.707], [4.824, 8.987, 5.291], [7.979, 6.825, 6.856], [7.469, 2.749, 11.12], [4.651, 6.066, 9.888], [9.822, 3.545, 10.254], [10.348, 5.186, 8.092], [2.292, 0.429, 9.675], [8.362, 7.449, 9.775], [9.706, 1.882, 7.812], [1.062, 0.514, 10.782], [6.825, 0.257, 11.875], [8.914, 8.673, 10.668], [5.014, 4.557, 7.607], [6.312, 1.619, 11.186], [10.426, 5.354, 6.476], [1.465, 5.712, 6.024], [9.937, 5.066, 14.38], [2.234, 9.375, 9.185], [2.702, 5.34, 8.302], [9.099, 6.076, 10.237], [10.083, 3.88, 5.92], [9.656, 6.396, 15.272], [9.359, 0.531, 8.647], [7.016, 2.098, 5.797], [4.957, 0.007, 5.898], [5.346, 5.989, 5.348], [6.513, 0.741, 8.267], [1.21, 9.049, 7.93], [5.143, 7.518, 5.958], [9.977, 2.309, 6.266], [9.417, 2.173, 12.687], [9.844, 3.789, 15.433], [0.726, 4.869, 13.409], [9.336, 6.486, 5.981], [7.905, 10.429, 8.285], [3.401, 1.145, 10.584], [2.366, 6.455, 7.175], [0.948, 1.643, 5.931], [6.776, 7.451, 10.086], [5.932, 1.184, 9.677], [7.331, 5.355, 7.046], [0.844, 9.788, 18.133], [8.602, 1.874, 5.457], [3.963, 3.559, 9.782], [1.222, 7.476, 7.72], [6.362, 3.542, 5.397], [3.753, 7.246, 6.821], [2.174, 0.802, 6.611], [1.761, 4.863, 12.134], [5.979, 4.816, 6.327], [10.334, 9.829, 8.206], [5.356, 10.391, 7.496], [4.13, 4.898, 8.923], [1.809, 9.721, 6.583], [2.9, 5.921, 12.583], [3.685, 2.664, 11.092], [3.577, 0.885, 5.79], [9.192, 1.027, 10.201], [2.497, 3.391, 11.941], [3.318, 3.217, 16.466], [8.545, 7.534, 8.176], [7.732, 5.575, 22.003], [6.245, 4.036, 19.773], [2.48, 6.694, 22.3], [2.406, 6.905, 20.109], [8.681, 4.937, 13.314], [9.482, 1.442, 22.301], [1.249, 7.471, 17.735], [7.73, 8.101, 21.811], [6.226, 8.691, 15.57], [4.23, 4.11, 23.4], [4.222, 2.854, 21.817], [5.98, 8.067, 23.763], [2.48, 1.445, 22.302], [3.661, 2.305, 17.824], [5.982, 6.693, 22.295], [4.229, 9.36, 23.398], [2.483, 5.26, 23.83], [2.016, 8.76, 12.211], [8.017, 1.41, 19.132], [0.727, 8.1, 21.814], [7.878, 8.224, 19.662], [8.235, 9.464, 12.345], [4.268, 2.962, 19.76], [5.983, 5.259, 23.824], [0.728, 2.851, 21.819], [5.717, 1.59, 20.082], [6.204, 0.323, 18.518], [5.981, 1.443, 22.3], [9.481, 2.815, 23.772], [2.478, 8.067, 23.77], [5.98, 0.007, 23.827], [2.481, 0.009, 23.828], [4.23, 0.328, 22.008], [7.73, 2.851, 21.816], [0.591, 1.791, 18.249], [8.614, 2.088, 14.58], [9.516, 0.253, 17.896], [10.462, 3.548, 17.618], [4.207, 8.463, 19.697], [5.96, 0.931, 16.619], [9.926, 9.202, 16.267], [0.73, 9.356, 23.399], [7.731, 9.355, 23.397], [9.481, 0.006, 23.828], [4.299, 7.132, 18.162], [8.966, 3.844, 18.953], [6.038, 6.854, 20.226], [2.417, 0.559, 18.548], [6.926, 3.062, 14.714], [7.731, 0.326, 22.01], [2.364, 5.838, 18.327], [5.836, 5.784, 18.556], [9.48, 8.064, 23.766], [0.671, 8.308, 19.716], [2.704, 1.724, 20.162], [7.732, 4.109, 23.396], [7.458, 7.039, 18.03], [9.479, 5.258, 23.826], [3.986, 4.745, 18.932], [0.731, 4.108, 23.403], [2.419, 9.487, 19.968], [5.979, 2.818, 23.768], [6.767, 4.599, 17.192], [0.731, 0.324, 22.009], [0.732, 5.573, 22.01], [2.479, 2.818, 23.773], [9.482, 6.692, 22.297], [4.222, 8.103, 21.814], [9.492, 9.563, 19.742], [4.229, 5.577, 22.009], [2.035, 4.155, 16.804], [9.529, 7.051, 20.161], [4.341, 10.359, 14.514], [8.111, 7.812, 16.012], [6.107, 9.319, 19.881], [6.45, 5.888, 14.767], [4.244, 10.128, 18.399], [9.174, 1.548, 16.417], [1.09, 10.225, 12.356], [7.341, 6.033, 13.225], [9.996, 9.979, 12.996], [0.809, 4.841, 18.833], [2.049, 8.026, 15.155], [6.179, 4.332, 15.611], [7.694, 3.045, 19.774], [6.326, 5.608, 11.897], [4.453, 4.24, 15.917], [7.822, 7.736, 13.336], [5.062, 2.386, 11.914], [1.926, 0.574, 13.655], [3.358, 7.783, 13.427], [6.011, 10.395, 15.236], [7.771, 9.621, 17.859], [7.54, 0.269, 14.376], [1.174, 8.807, 16.463], [3.09, 2.151, 15.287]]}, "structure_after_r2SCAN": {"cell_angstrom": [10.5, 10.5, 29.0], "elements": "O O O O Si O O Si Si Si O O Si O O O O Si Si O O O O O Si Si O Si O O O O O Si Si Si O Si Si Si Si O O O O O O Si O O O O O O O O O O Si Si Si O O Si O O Si O O O Si O O O Hf O O Hf O O O Hf O O Hf O Hf Hf O O O O Hf Hf Hf O O O Hf Hf O O O O O O O Hf Hf Hf Hf O O Hf Hf O O O O Hf O O Hf Hf O Hf O Hf O O O Hf O O O O O O Hf O O O O O O Ce O O O O Ge Ge O O O Ge Ge O O O O O Ce Ge O O Ge O", "tags": "010010111110011101101110100110101000000001110010011010100001000001101110212112121222212221121112211222222211111112221111121121121212121222221211111111111111111111111111", "positions_angstrom": [[6.782, 2.084, 7.41], [2.574, 9.901, 15.914], [2.41, 1.189, 8.207], [6.141, 0.869, 5.17], [3.119, 0.154, 14.554], [6.708, 7.78, 6.438], [5.046, 7.812, 11.876], [9.139, 2.363, 11.071], [10.22, 4.96, 9.705], [5.713, 6.742, 10.882], [1.069, 5.071, 10.596], [4.824, 8.987, 5.291], [7.979, 6.825, 6.856], [7.554, 2.596, 11.353], [4.779, 6.141, 9.722], [9.671, 3.5, 10.076], [10.348, 5.186, 8.092], [2.348, 0.395, 9.627], [8.496, 7.456, 9.766], [9.706, 1.882, 7.812], [1.114, 0.522, 10.703], [6.773, 0.078, 11.829], [9.197, 8.677, 10.553], [5.014, 4.557, 7.607], [6.359, 1.521, 11.238], [10.426, 5.354, 6.476], [1.465, 5.712, 6.024], [10.09, 4.771, 14.132], [2.285, 9.344, 9.149], [2.702, 5.34, 8.302], [9.138, 6.047, 10.235], [10.083, 3.88, 5.92], [9.797, 6.075, 15.047], [9.359, 0.531, 8.647], [7.016, 2.098, 5.797], [4.957, 0.007, 5.898], [5.346, 5.989, 5.348], [6.513, 0.741, 8.267], [1.21, 9.049, 7.93], [5.143, 7.518, 5.958], [9.977, 2.309, 6.266], [9.834, 2.195, 12.525], [10.031, 3.455, 15.118], [0.983, 4.789, 13.307], [9.336, 6.486, 5.981], [7.905, 10.429, 8.285], [3.524, 1.035, 10.497], [2.366, 6.455, 7.175], [0.948, 1.643, 5.931], [6.942, 7.583, 10.247], [6.012, 1.234, 9.688], [7.331, 5.355, 7.046], [1.195, 9.326, 17.758], [8.602, 1.874, 5.457], [4.021, 3.589, 9.837], [1.222, 7.476, 7.72], [6.362, 3.542, 5.397], [3.753, 7.246, 6.821], [2.174, 0.802, 6.611], [1.869, 4.647, 11.954], [5.979, 4.816, 6.327], [10.334, 9.829, 8.206], [5.356, 10.391, 7.496], [4.13, 4.898, 8.923], [1.809, 9.721, 6.583], [3.1, 5.689, 12.103], [3.759, 2.549, 11.048], [3.577, 0.885, 5.79], [9.204, 0.972, 10.2], [2.484, 3.13, 11.861], [3.552, 2.751, 15.999], [8.545, 7.534, 8.176], [8.117, 5.093, 21.544], [6.58, 3.581, 19.39], [2.865, 6.212, 21.841], [2.78, 6.435, 19.658], [8.94, 4.752, 12.942], [9.867, 0.961, 21.842], [1.562, 7.003, 17.323], [8.115, 7.619, 21.352], [6.335, 8.366, 15.428], [4.615, 3.628, 22.941], [4.607, 2.372, 21.358], [6.365, 7.585, 23.304], [2.865, 0.963, 21.842], [3.924, 1.848, 17.347], [6.367, 6.211, 21.836], [4.614, 8.878, 22.939], [2.868, 4.778, 23.371], [1.404, 8.326, 11.717], [8.404, 0.941, 18.751], [1.112, 7.619, 21.355], [8.237, 7.728, 19.226], [8.168, 9.241, 12.174], [4.623, 2.504, 19.302], [6.368, 4.777, 23.364], [1.113, 2.369, 21.36], [6.105, 1.151, 19.636], [6.569, -0.146, 18.141], [6.366, 0.961, 21.841], [9.866, 2.334, 23.312], [2.863, 7.585, 23.31], [6.365, -0.475, 23.367], [2.866, -0.473, 23.368], [4.615, -0.154, 21.549], [8.115, 2.369, 21.357], [0.955, 1.331, 17.885], [8.988, 1.605, 14.278], [9.895, -0.176, 17.548], [10.784, 3.083, 17.233], [4.565, 7.979, 19.244], [6.264, 0.655, 16.318], [10.227, 8.847, 15.89], [1.115, 8.874, 22.94], [8.116, 8.873, 22.938], [9.866, -0.476, 23.369], [4.654, 6.658, 17.71], [9.286, 3.384, 18.555], [6.415, 6.374, 19.775], [2.784, 0.09, 18.133], [7.299, 2.585, 14.301], [8.116, -0.156, 21.55], [2.687, 5.351, 17.879], [6.168, 5.301, 18.121], [9.865, 7.582, 23.307], [1.04, 7.832, 19.294], [3.09, 1.255, 19.726], [8.117, 3.627, 22.937], [7.776, 6.562, 17.573], [9.864, 4.776, 23.366], [4.313, 4.274, 18.48], [1.116, 3.626, 22.944], [2.794, 9.017, 19.545], [6.364, 2.336, 23.309], [6.981, 3.963, 16.839], [1.116, -0.158, 21.549], [1.118, 5.091, 21.551], [2.864, 2.336, 23.314], [9.867, 6.21, 21.838], [4.607, 7.621, 21.355], [9.846, 9.086, 19.339], [4.614, 5.095, 21.55], [2.343, 3.768, 16.365], [9.896, 6.575, 19.698], [4.616, 10.135, 14.146], [8.302, 7.532, 15.66], [6.471, 8.838, 19.474], [6.765, 5.432, 14.543], [4.62, 9.662, 17.974], [9.595, 1.19, 16.106], [0.896, 9.946, 12.077], [7.524, 5.744, 12.974], [9.863, 10.102, 12.898], [1.153, 4.373, 18.448], [2.177, 7.541, 14.757], [6.482, 3.795, 15.218], [8.024, 2.576, 19.39], [6.385, 5.489, 11.697], [4.744, 3.621, 15.345], [7.948, 7.465, 13.146], [5.093, 2.286, 11.932], [2.189, -0.231, 13.299], [3.084, 7.664, 12.823], [6.174, 10.047, 14.997], [8.13, 9.169, 17.46], [7.757, -0.212, 14.206], [1.433, 8.358, 16.101], [3.021, 1.726, 14.856]]}, "run_times": ["melt and quench of 2 cells with the learned potential PET-MAD, 64 runs (168 atoms): 2,099 to 6,248 s each on 4 vCPUs (AMD EPYC, Intel Xeon).", "r²SCAN relaxation, 127 runs (168 atoms): 336 to 10,335 s each on 16 vCPUs (AMD EPYC, Intel Xeon).", "HSE06 single point, 4 runs (168 atoms): 605 to 1,280 s each on 16 vCPUs (AMD EPYC, Intel Xeon)."]}